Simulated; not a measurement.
{"formula": "SrPdAs", "space_group": "P-6m2", "property": "Bader charges", "method": {"name": "r²SCAN, with Bader's analysis of the density", "program": "our DFT code", "known_error": "In our tests on over 100 crystals, our DFT code's and VASP's mean charges of an element differed by 0.01 e in the median, and by about 0.3 e at most, in perchlorates, where our DFT code's match a calculation with all the electrons."}, "notes": ["A Bader charge is not an oxidation state: in a salt it's usually smaller, and in an alloy it also counts how the atoms share the space.", "Our own script averages the atoms' charges, and gives any maximum of the density on a bond between two like atoms of a non-metal or metalloid to those atoms.", "Electrons between the atoms, as in an electride, count as an atom's unless the density has a maximum there."], "structure": {"cell": {"a": 4.287, "c": 13.393}, "sites": [["Sr", "1a", 0, 0, 0], ["Sr", "2g", 0, 0, 0.3338], ["Pd", "1d", "1/3", "2/3", 0.5], ["Pd", "2i", "2/3", "1/3", 0.1662], ["As", "1f", "2/3", "1/3", 0.5], ["As", "2h", "1/3", "2/3", 0.1668]], "relaxed_in": "r²SCAN", "starting_structure": "a calculated one from the Alexandria database"}, "values": {"mean_charges_e": {"Sr": 1.44, "Pd": -0.61, "As": -0.83}, "mean_basin_volumes_Å3": {"Sr": 19.1, "Pd": 24.7, "As": 27.3}}, "ground_state": {"method": "r²SCAN", "program": "our DFT code", "energy_above_hull_meV_per_atom": 0, "magnetic_order": "none"}, "run_times": {"this_property": ["Our DFT code, r²SCAN single point with Bader charges (9 atoms, 576 k-points): 38 s on 4 vCPUs (Intel Xeon)."]}}